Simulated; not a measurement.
{"formula": "C10H23N2O2PS2", "space_group": "P-1", "property": "relaxed structure and formation energy", "method": {"name": "r²SCAN+rVV10", "program": "dft", "known_error": "On molecular and organic crystals with hydrogen in our tests, none with a Hubbard U, it put 14 formation energies 0.1 eV per atom below their measured enthalpies, and made volumes 5% too small, on average. Its competing phases and elements may have used any of our builds. Put on one zero, their energies agreed within 0.13 meV per atom in nine of ten, but about one magnetic run in fifty ended in another state."}, "notes": ["The hull is built from a list of measured and predicted phases of these elements, in the same method. Most of those were relaxed by a learned potential and then loosely by DFT, which in a few left the potential's cell as it was.", "The formation energy leaves out zero-point energy, which matters with so much hydrogen, and in our tests those of compounds rich in N–H bonds lay 0.06 to 0.19 eV per atom below their measured enthalpies.", "The cohesive energy is relative to free atoms, and not to free molecules.", "An organic compound can lie far above the hull and still keep, since its bonds change only over high barriers.", "The groups are judged by their atoms' distances, and leave out bonds to metals.", "A label such as C1 counts that element's sites, in the structure's order.", "Our list of phases has no other structure of this formula, so none was compared.", "In a crystal of molecules, the gap in r²SCAN+rVV10 was typically 35 to 45% narrower than by G₀W₀ in our tests."], "values": {"formation_energy_eV_per_atom": -0.305, "energy_above_hull_meV_per_atom": 104, "cohesive_energy_eV_per_atom": 4.2, "band_gap_eV": 3.93, "gap_is_direct": true, "least_direct_gap_eV": 3.93, "density_g_per_cm3": 1.26, "volume_Å3_per_atom": 9.87, "magnetic_order": "none", "covalent_groups_of_non_metals_per_formula_unit": {"C10H23N2O2PS2": 1}, "dimensions_of_bonding": 0, "is_polar": false, "nearest_neighbours_Å": {"H–N": 1.01, "C–H": 1.09, "C–N": 1.33, "C–O": 1.47, "P–O": 1.58, "C–S": 1.69, "P–S": 1.92}, "neighbours": {"C1, C3, C4, C6, C7 and C9": "3 H at 1.09 to 1.10 Å and 1 C at 1.51 to 1.52 Å", "C2 and C5": "1 H at 1.09 Å, 1 O at 1.47 to 1.48 Å and 2 C at 1.51 Å", "C8": "1 H at 1.09 Å, 1 N at 1.46 Å and 2 C at 1.52 Å", "C10": "2 N at 1.33 and 1.37 Å (117° apart) and 1 S at 1.69 Å", "H1, H2, H3, H4, H5, H6, H7, H8, H9, H10, H11, H12, H13, H14, H15, H16, H18, H20, H21, H22 and H23": "1 C at 1.09 to 1.10 Å", "H17": "1 N at 1.01 Å, facing 1 O at 2.12 Å (N–H···O 132°)", "H19": "1 N at 1.03 Å, facing 1 S at 2.27 Å (N–H···S 167°)", "P": "2 O at 1.58 and 1.59 Å, 1 N at 1.67 Å and 1 S at 1.92 Å", "O1 and O2": "1 C at 1.47 to 1.48 Å and 1 P at 1.58 to 1.59 Å (C–O–P 120 to 123°)", "N1": "1 H at 1.01 Å and 2 C at 1.33 and 1.46 Å (C–N–C 126°)", "N2": "1 H at 1.03 Å, 1 C at 1.37 Å and 1 P at 1.67 Å (C–N–P 129°)", "S1": "1 P at 1.92 Å", "S2": "1 C at 1.69 Å"}, "lowest_mixture_of_other_formulas": [{"formula": "CH4", "space_group": "I-43m", "share_of_atoms": 0.458, "formation_energy_eV_per_atom": -0.258, "structure_is_from": "the Materials Project"}, {"formula": "(NH4)7(HPO4)2(PO4)", "space_group": "P2_1", "share_of_atoms": 0.217, "formation_energy_eV_per_atom": -1.047, "structure_is_from": "the Materials Project"}, {"formula": "C", "share_of_atoms": 0.158}, {"formula": "(NH4)2P2S6", "space_group": "I222", "share_of_atoms": 0.113, "formation_energy_eV_per_atom": -0.406, "structure_is_from": "our own calculations"}, {"formula": "(NH4)2S5", "space_group": "P2_1/c", "share_of_atoms": 0.031, "formation_energy_eV_per_atom": -0.3, "structure_is_from": "the Materials Project"}, {"formula": "(NH4)2S", "space_group": "Fm-3m", "share_of_atoms": 0.023, "formation_energy_eV_per_atom": -0.377, "structure_is_from": "OQMD"}], "energy_above_that_mixture_meV_per_atom": 104}, "structure": {"cell": {"a": 8.625, "b": 9.328, "c": 10.048, "alpha": 92.85, "beta": 100.74, "gamma": 94.84}, "sites": [["C", "2i", 0.003, 0.057, 0.1798], ["C", "2i", 0.0582, 0.214, 0.1709], ["C", "2i", 0.1814, 0.3391, 0.7077], ["C", "2i", 0.2023, 0.2677, 0.277], ["C", "2i", 0.2209, 0.4034, 0.8523], ["C", "2i", 0.2402, 0.8927, 0.4706], ["C", "2i", 0.3422, 0.3282, 0.9443], ["C", "2i", 0.3795, 0.8153, 0.5387], ["C", "2i", 0.399, 0.6776, 0.4589], ["C", "2i", 0.4007, 0.8659, 0.787], ["H", "2i", 0.0277, 0.9598, 0.721], ["H", "2i", 0.0801, 0.2328, 0.0691], ["H", "2i", 0.1004, 0.9787, 0.8989], ["H", "2i", 0.0981, -0.0097, 0.1669], ["H", "2i", 0.0956, 0.3996, 0.6452], ["H", "2i", 0.1127, 0.4085, 0.8935], ["H", "2i", 0.1302, 0.2278, 0.7063], ["H", "2i", 0.1294, 0.823, 0.4601], ["H", "2i", 0.1774, 0.2553, 0.3788], ["H", "2i", 0.2375, 0.3811, 0.2662], ["H", "2i", 0.2308, 0.9912, 0.5309], ["H", "2i", 0.2571, 0.9211, 0.37], ["H", "2i", 0.2885, 0.3384, 0.6643], ["H", "2i", 0.3, 0.2042, 0.2647], ["H", "2i", 0.293, 0.6012, 0.4477], ["H", "2i", 0.3003, 0.215, 0.9485], ["H", "2i", 0.3013, 0.681, 0.6815], ["H", "2i", 0.3673, 0.3802, 0.0467], ["H", "2i", 0.4012, 0.8816, 0.9899], ["H", "2i", 0.4163, 0.7017, 0.3574], ["H", "2i", 0.4521, 0.3315, 0.905], ["H", "2i", 0.5007, 0.6261, 0.51], ["H", "2i", 0.4882, 0.888, 0.5519], ["P", "2i", 0.221, 0.6822, 0.9174], ["O", "2i", 0.0664, 0.6948, 0.8066], ["O", "2i", 0.291, 0.5529, 0.8484], ["N", "2i", 0.3587, 0.7788, 0.6744], ["N", "2i", 0.3525, 0.8197, 0.9017], ["S", "2i", 0.1937, 0.6721, 0.1022], ["S", "2i", 0.4898, 0.9745, 0.2062]], "relaxed_in": "r²SCAN+rVV10", "before_relaxation": {"source": "a measured one from the Crystallography Open Database", "space_group": "P-1", "cell": {"a": 8.741, "b": 9.495, "c": 10.241, "alpha": 94.51, "beta": 99.97, "gamma": 94.85}, "sites": [["C", "2i", 0.0067, 0.0658, 0.1861], ["C", "2i", 0.0538, 0.22, 0.1729], ["C", "2i", 0.178, 0.3524, 0.7005], ["C", "2i", 0.1945, 0.2837, 0.2733], ["C", "2i", 0.2189, 0.4103, 0.8442], ["C", "2i", 0.244, 0.9004, 0.4796], ["C", "2i", 0.3342, 0.3299, 0.9273], ["C", "2i", 0.3725, 0.8174, 0.541], ["C", "2i", 0.3831, 0.6808, 0.458], ["C", "2i", 0.4003, 0.8643, 0.7869], ["H", "2i", 0.0184, 0.9439, 0.7252], ["H", "2i", 0.0755, 0.2297, 0.0811], ["H", "2i", 0.0851, 0.9683, 0.8818], ["H", "2i", 0.093, 0.0096, 0.1739], ["H", "2i", 0.1028, 0.4096, 0.6525], ["H", "2i", 0.1217, 0.4121, 0.8833], ["H", "2i", 0.1318, 0.2538, 0.6942], ["H", "2i", 0.1434, 0.843, 0.4698], ["H", "2i", 0.1721, 0.2784, 0.3634], ["H", "2i", 0.2186, 0.3832, 0.2586], ["H", "2i", 0.2429, 0.9877, 0.5372], ["H", "2i", 0.262, 0.9247, 0.3919], ["H", "2i", 0.2726, 0.3559, 0.6612], ["H", "2i", 0.284, 0.2309, 0.2632], ["H", "2i", 0.2845, 0.6201, 0.4476], ["H", "2i", 0.2911, 0.2307, 0.9243], ["H", "2i", 0.2955, 0.7126, 0.6786], ["H", "2i", 0.355, 0.3728, 0.0196], ["H", "2i", 0.3923, 0.8673, 0.971], ["H", "2i", 0.4031, 0.7025, 0.3702], ["H", "2i", 0.4317, 0.3336, 0.8921], ["H", "2i", 0.4685, 0.6314, 0.5025], ["H", "2i", 0.474, 0.8777, 0.5508], ["P", "2i", 0.223, 0.6852, 0.9146], ["O", "2i", 0.0732, 0.6943, 0.8052], ["O", "2i", 0.2931, 0.5564, 0.8479], ["N", "2i", 0.3498, 0.7822, 0.6737], ["N", "2i", 0.3528, 0.8196, 0.8998], ["S", "2i", 0.1915, 0.6806, 0.0944], ["S", "2i", 0.4808, 0.9856, 0.2022]]}}, "measured": ["Measured at 173 K: a = 8.741 Å, b = 9.495 Å, c = 10.241 Å, α = 94.51°, β = 99.97° and γ = 94.85° (Safin et al., Dalton transactions, 2011; COD 7015760). The relaxed volume is 4.9% smaller. In the measured cell, the relaxed fractional coordinates put every atom but H within 0.18 Å of its measured place, and every H within 0.32 Å. A measured place of H is often rough, above all where it was found with X-rays, which hardly see H and put it too near the atom that it is bonded to."], "notes_on_the_results": {"notes": ["DFT reaches this structure both by itself and after a learned potential has taken the relaxation's first steps. No distortion of lower symmetry was looked for, except any that an order of spins or orbitals brings, so the crystal may be unstable against one.", "The strongest bonds, judged by their lengths, form separate C₁₀H₂₃PO₂N₂S₂ groups, and the shortest contact between those is H–S at 2.27 Å. Between atoms other than H it is C–N at 3.25 Å.", "The formation energy is relative to graphite, H₂ molecules, black P (measured enthalpies usually start from red P or else from white P, which lies higher), O₂ molecules, N₂ molecules and orthorhombic S₈.", "No moments survive from a start with parallel spins.", "The band gap is direct, at the zone-boundary point k = (0.5, 0, 0). The valence bands are as high at the zone-boundary point k = (0.5, −0.5, 0), to within 0.01 eV. Here k is in the reciprocal axes of the conventional cell."]}, "run_times": {"relaxation_and_ground_state": ["The learned potential PET-MAD, first guess at the structure, which DFT may not use (80 atoms): 55 s on 4 vCPUs (AMD EPYC).", "r²SCAN+rVV10 single point, 2 runs (80 atoms, spin-polarised): 24 s (12 k-points) and 30 s (18 k-points) on 16 vCPUs (Intel Xeon).", "r²SCAN+rVV10 relaxation, 3 runs (80 atoms): from 23 s (12 k-points, 13 steps) to 78 s (60 k-points, 2 steps) on 16 vCPUs, summing to 2.8 min.", "r²SCAN+rVV10 single point with band energies, 2 runs (80 atoms, 18 k-points): 34 s (bands at 29 k-points) and 51 s (bands at 84 k-points) on 16 vCPUs (Intel Xeon).", "Together these used 86 vCPU-minutes."]}}